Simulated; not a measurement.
{"formula": "Ba3Fe2InO9", "space_group": "P-3m1", "property": "band gap", "method": {"name": "HSE06, without phonons or spin–orbit coupling", "program": "dft", "known_error": "In our tests HSE06 and r²SCAN disagreed on which magnets are half-metals, as on Co₂MnSi and Co₂FeSi, and we have no test of one spin's gap against measurement."}, "notes": ["HSE06 exaggerates a metal's splitting of the spins, and can make a half-metal of one that really has no such gap, or no moments.", "The calculation keeps the crystal's symmetry, so it could miss a gap that needs orbitals or charges to order, or atoms to pair.", "The remaining notes are on the crystal's structure and ground state.", "r²SCAN+U can choose the wrong magnetic order, or give one to a crystal that really has none."], "caution": "The crystal's structure or ground state is in some doubt; see the notes after the results.", "structure": {"cell": {"a": 5.694, "c": 6.992}, "sites": [["Ba", "1a", 0, 0, 0], ["Ba", "2d", "1/3", "2/3", 0.3273], ["Fe", "2d", "1/3", "2/3", 0.8352], ["In", "1b", 0, 0, 0.5], ["O", "3e", 0.5, 0, 0], ["O", "6i", 0.1753, 0.8247, 0.6803]], "relaxed_in": "r²SCAN+U (U = 2.5 eV on Fe)", "starting_structure": "a calculated one from the Alexandria database"}, "values": {"band_gap_eV": 0.0, "gap_of_one_spin_eV": 2.77, "sizes_of_the_largest_moments_within_atomic_spheres_μB": {"Fe": 3.37}}, "ground_state": {"method": "r²SCAN+U", "program": "dft", "energy_above_hull_meV_per_atom": 49, "band_gap_eV": 0.0, "magnetic_order": "ferromagnetic"}, "notes_on_the_results": {"notes": ["It is a half-metal in HSE06: the minority spin has a gap of 2.77 eV, with the Fermi level about 0.5 eV above the gap's lower edge.", "In r²SCAN+U it is a half-metal too.", "The remaining notes are on the crystal's structure and ground state.", "The Fe ions lie on a symmetry axis and, by a rough count from the net moment, may have their d level partly filled, and no run started from a Jahn–Teller distortion that alternates from ion to ion. So r²SCAN+U could have missed a gap that needs such a distortion, or an order of the orbitals or charges.", "The crystal comes out as a metal with its U, which suits insulators: a U favours moments, and an order of charges or orbitals that would open a gap can be missed."]}, "run_times": {"this_property": ["HSE06 single point with band energies, 2 runs (15 atoms, 100 k-points, bands at 12 k-points, spin-polarised): 86 to 89 s each on 16 vCPUs (AMD EPYC).", "PBEsol+U single point, 6 runs (15 atoms, 18 k-points, spin-polarised): 6 to 15 s each on 4 vCPUs (AMD EPYC), summing to 69 s.", "PBEsol+U search for the lowest filling of the orbitals (15 atoms, 18 k-points, spin-polarised, light settings): 61 s on 4 vCPUs (AMD EPYC).", "Together these used 55 vCPU-minutes."]}}